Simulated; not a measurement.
{"formula": "LaScTiIr2", "space_group": "I-4m2", "property": "Mössbauer parameters", "of": {"nucleus": "193Ir"}, "method": {"name": "r²SCAN", "program": "dft", "known_error": "These runs use's own PAW data, which differ from the ground state's."}, "notes": ["Spin–orbit coupling is left out, which can move the gradients at and beside Ir. In our tests it moved some heavy elements' by next to nothing, and Bi's in Bi₂Se₃ by over half."], "values": {"sites": {"Ir": {"isomer_shift_mm_per_s": 2.71, "quadrupole_splitting_mm_per_s": -4.65, "Vzz_1e21_V_per_m2": -29.9, "asymmetry": 0.24, "Vzz_axis": "along c (towards a neighbouring Ir)"}}}, "structure": {"cell": {"a": 4.293, "c": 11.383}, "sites": [["La", "2a", 0, 0, 0], ["Sc", "2c", 0, 0.5, 0.25], ["Ti", "2d", 0, 0.5, 0.75], ["Ir", "4e", 0, 0, 0.3823]], "relaxed_in": "r²SCAN", "starting_structure": "a calculated one from the Alexandria database"}, "ground_state": {"method": "r²SCAN", "program": "dft", "energy_above_hull_meV_per_atom": 52, "magnetic_order": "none"}, "notes_on_the_results": {"notes": ["The parameters are for atoms at rest. Velocities are for the γ ray of 73 keV. The splitting has the sign of eQVzz, for the ground level's tabulated quadrupole moment Q of +751 mb (Stone, IAEA, INDC(NDS)-0833, 2021).", "By Löwdin's projections in the DFT code, Ir's d orbitals hold 8.11 electrons, and dxy + dx²−y² − (dxz + dyz)/2 − dz² is +0.06, with z along the axis of Vzz. These counts move charge from anions to cations, so they compare only between sites with like neighbours, and to about 0.03 electron. A positive imbalance makes Vzz more positive, but uneven p orbitals, which aren't counted, often outweigh it.", "The isomer shift is against Ir metal, from the density at the nucleus by a straight line that is fitted to the measured shifts of 7 sites. So few sites make the known error itself unsure, and five of them are complex ions, which we calculated in salts of our own choice."]}, "run_times": {"this_property": ["r²SCAN single point with electric field gradients (5 atoms, 4,000 k-points): 2.6 min on 4 vCPUs (Intel Xeon).", "r²SCAN single point with electric field gradients on a coarser k-mesh as a check (5 atoms, 1,944 k-points): 23 s on 4 vCPUs (Intel Xeon).", "r²SCAN single point (5 atoms, 864 k-points): 19 s on 4 vCPUs (AMD EPYC).", "Together these used 13 vCPU-minutes."]}}